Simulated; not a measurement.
{"formula": "RbNaGe2As2", "space_group": "P3m1", "property": "Bader charges", "method": {"name": "r²SCAN+rVV10, with Bader's analysis of the density", "program": "our DFT code", "known_error": "In our tests on over 100 crystals, our DFT code's and VASP's mean charges of an element differed by 0.01 e in the median, and by about 0.3 e at most, in perchlorates, where our DFT code's match a calculation with all the electrons."}, "notes": ["Sites are numbered by element in the order of the structure's list, and are given only where an element's atoms differ by 0.05 e or more.", "A Bader charge is not an oxidation state: in a salt it's usually smaller, and in an alloy it also counts how the atoms share the space.", "Our own script averages the atoms' charges, and gives any maximum of the density on a bond between two like atoms of a non-metal or metalloid to those atoms."], "caution": "The crystal's structure or ground state is in some doubt; see the notes after the results.", "values": {"mean_charges_e": {"Rb": 0.71, "Na": 0.83, "Ge": 0.02, "As": -0.79}, "charges_of_unlike_sites_e": {"Ge1": -0.01, "Ge2": 0.05, "As1": -0.82, "As2": -0.76}, "mean_basin_volumes_Å3": {"Rb": 27.6, "Na": 10.2, "Ge": 27.4, "As": 30.9}}, "structure": {"cell": {"a": 3.842, "c": 12.075}, "sites": [["Rb", "1a", 0, 0, 0], ["Na", "1b", "1/3", "2/3", 0.4987], ["Ge", "1c", "2/3", "1/3", 0.3148], ["Ge", "1c", "2/3", "1/3", 0.7727], ["As", "1a", 0, 0, 0.6724], ["As", "1b", "1/3", "2/3", 0.2147]], "relaxed_in": "r²SCAN+rVV10", "starting_structure": "a calculated one from the Open Quantum Materials Database"}, "ground_state": {"method": "r²SCAN+rVV10", "program": "our DFT code", "energy_above_hull_meV_per_atom": 49, "magnetic_order": "none"}, "notes_on_the_results": {"notes": ["The remaining notes are on the crystal's structure and ground state.", "At its size, the gap in r²SCAN+rVV10 is typically 20 to 40% too narrow, by our tests, and can be under half the real one."]}, "run_times": {"this_property": ["Our DFT code, r²SCAN+rVV10 single point with Bader charges (6 atoms, 300 k-points): 28 s on 4 vCPUs (Intel Xeon)."]}}